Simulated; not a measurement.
{"formula": "EuScSb", "space_group": "I4/mmm", "property": "magnetic ground state among collinear orders", "method": {"name": "r²SCAN+rVV10", "program": "dft", "known_error": "On compounds whose moments are Eu's in our tests, it told rightly whether a magnet has a net moment or is an antiferromagnet in 40 of 65, gave a net moment to 25 of the 51 antiferromagnets, and gave moments to all 6 that have no magnetic order. Its competing phases and elements may have used any of our builds. Put on one zero, their energies agreed within 0.13 meV per atom in nine of ten, but about one magnetic run in fifty ended in another state."}, "notes": ["The moments are spins alone, and a site's is that within a sphere whose radius is about 0.4 of its atom's shortest bond.", "The values with spin–orbit coupling rest on a further run, with no atom moved and the spins started along c. All the others leave it out.", "The polarisation is averaged over about 0.1 eV.", "r²SCAN can make the volume of a compound of divalent Eu 5% too small.", "r²SCAN+rVV10 can give a metal moments that are too large, or that the real one lacks, and can choose the wrong order."], "caution": "Some of these results are doubtful; see the notes after them.", "structure": {"cell": {"a": 4.522, "c": 16.492}, "sites": [["Eu", "4e", 0, 0, 0.1755], ["Sc", "4c", 0, 0.5, 0], ["Sb", "4e", 0, 0, 0.3764]], "relaxed_in": "r²SCAN+rVV10", "starting_structure": "a calculated one, made by putting other elements into a structure from the Materials Project or the Crystallography Open Database and relaxing it with the learned potential PET-OMat"}, "values": {"magnetic_order": "ferromagnetic", "kind_of_order_is_decided_in_this_method": true, "net_moment_μB_per_formula_unit": 8.07, "magnetisation_T": 1.12, "site_moments_μB": {"Eu": 6.97, "Sc": 0.47, "Sb": -0.09}, "spin_polarisation_at_fermi_level_percent": 75, "with_spin_orbit": {"sizes_of_spin_moments_μB": {"Eu": 6.93, "Sc": 0.47}, "net_spin_moment_μB_per_formula_unit": 8.05}, "without_it_on_the_same_k_points": {"sizes_of_spin_moments_μB": {"Eu": 6.97, "Sc": 0.46}, "net_spin_moment_μB_per_formula_unit": 8.07}, "list_of_orders": [{"order": "parallel spins", "energy_meV_per_magnetic_atom": 0}, {"order": "spins opposed in half of the Eu–Eu pairs at 4.03 Å, all at 5.79 Å and half of the Eu–Sc pairs at 3.67 Å", "energy_meV_per_magnetic_atom": 70}, {"order": "spins opposed in none of the Eu–Eu pairs at 4.03 Å and all at 5.79 Å (no moment on Sc)", "energy_meV_per_magnetic_atom": 81}]}, "ground_state": {"method": "r²SCAN+rVV10", "program": "dft", "energy_above_hull_meV_per_atom": 0}, "notes_on_the_results": {"notes": ["By their coarse meshes of k-points, the list's energies can be several meV off.", "Learned potentials relaxed some other structures of this formula and put them higher, and DFT didn't calculate them, so one may still be lower.", "This is the lowest state found from 12 collinear starts. The list's distances and energies, per Eu, are from rougher runs with fewer k-points, on the structure relaxed from parallel spins. With the two compared states relaxed and with the full k-points, the best other state (spins opposed in none of the Eu–Eu pairs at 4.03 Å, all at 5.79 Å and half of Eu–Sc at 3.67 Å) lies 18.9 meV per Eu higher. The list leaves out further states, from +98 up.", "r²SCAN puts europium's filled 4f states too high, which often closes a gap, and then makes its magnetic order and spin polarisation unreliable. In that functional the crystal's electrons nearly fill whole bands, so the real one may well be a semiconductor.", "Spin–orbit coupling takes the ground state's density of states at the Fermi level from 0.62 to 0.89 per eV per atom. So large a change may come from a sharp peak, and is then unreliable."]}}